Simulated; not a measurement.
{"formula": "Li5Sn2", "space_group": "R-3m", "property": "phonon spectrum", "method": {"name": "harmonic phonons by finite displacements in r²SCAN", "program": "The DFT code for the forces and phonopy 4.13 for the interpolation, with our own scripts for the force constants and sums", "known_error": "In our tests on crystals that r²SCAN makes metals without moments, the entropy at 298 K was typically 2% from the measured one and at worst 13% too low (13 crystals), the highest optical frequency at Γ, without any longitudinal shift, typically 4% and at worst 14% (14), and the zone's boundary wasn't tested."}, "notes": ["The force constants are from frozen waves at 8 distinct wavevectors, on a superlattice that is at least 17 Å across.", "The electrons are smeared by 0.15 eV, which weakens any anomaly that comes from the Fermi surface.", "The sums over the modes are given whether or not the crystal survives to each temperature, and leave out anharmonicity, thermal expansion and the electrons' part.", "The k-points can move a metal's low modes far: in our tests a denser mesh raised one by half in one metal, and made a large imaginary one real in another.", "An instability that the Fermi surface causes between the calculated wavevectors could be missed, as could a weak one to a uniform strain.", "The Debye temperature is that of a Debye spectrum with the same mean frequency, and can lie far from the usual one, which rests on the sound waves.", "The dispersion's lines are in the reciprocal axes of the conventional cell, and run from Γ up to the wave that doubles the primitive cell. A point with * is interpolated, which is least sure for the lowest branches, and can make a real mode imaginary.", "Wavevectors q are in the reciprocal axes of the conventional cell.", "The values leave out spin–orbit coupling."], "values": {"has_imaginary_modes": false, "highest_frequency_cm-1": 379, "optical_frequencies_at_gamma_cm-1": [60, 60, 158, 160, 183, 183, 247, 247, 248, 290, 320, 320, 341, 341, 343, 343, 360, 374], "frequencies_at_zone_boundary_cm-1": {"q = (0, 0, 3/2)": [43, 43, 44, 44, 87, 141, 167, 191, 191, 239, 244, 244, 272, 319, 319, 336, 336, 347, 347, 352, 369], "q = (1/2, 0, 1/2)": [58, 61, 70, 93, 93, 129, 152, 180, 219, 231, 236, 283, 283, 303, 317, 320, 343, 351, 363, 368, 375], "q = (0, 1/2, 1)": [64, 64, 66, 87, 94, 146, 158, 182, 227, 230, 236, 258, 291, 306, 314, 327, 342, 343, 368, 370, 371]}, "dispersion_cm-1": {"(ζ, 0, 0)": {"ζ = 0": [0, 0, 0, 60, 60, 158, 160, 183, 183, 247, 247, 248, 290, 320, 320, 341, 341, 343, 343, 360, 374], "ζ = 3/8*": [54, 55, 68, 84, 88, 142, 149, 183, 215, 233, 237, 275, 285, 303, 316, 322, 344, 350, 365, 366, 376], "ζ = 3/4": [45, 65, 69, 76, 80, 141, 152, 184, 203, 234, 241, 262, 286, 310, 315, 322, 339, 352, 364, 364, 368], "ζ = 9/8*": [43, 44, 51, 65, 77, 148, 157, 189, 191, 233, 242, 251, 286, 315, 315, 332, 339, 351, 351, 361, 366], "ζ = 3/2": [64, 64, 66, 87, 94, 146, 158, 182, 227, 230, 236, 258, 291, 306, 314, 327, 342, 343, 368, 370, 371]}, "(ζ, ζ, 0)": {"ζ = 0": [0, 0, 0, 60, 60, 158, 160, 183, 183, 247, 247, 248, 290, 320, 320, 341, 341, 343, 343, 360, 374], "ζ = 1/6*": [37, 61, 62, 74, 79, 144, 151, 187, 206, 235, 239, 275, 276, 306, 315, 337, 345, 348, 355, 366, 378], "ζ = 1/4": [49, 69, 72, 85, 85, 143, 150, 191, 215, 235, 236, 265, 290, 310, 314, 328, 343, 352, 353, 371, 378], "ζ = 1/3*": [56, 72, 82, 85, 85, 142, 154, 202, 204, 233, 235, 261, 301, 301, 325, 327, 340, 345, 354, 375, 376], "ζ = 1/2": [64, 64, 66, 87, 94, 146, 158, 182, 227, 230, 236, 258, 291, 306, 314, 327, 342, 343, 368, 370, 371]}, "(0, 0, ζ)": {"ζ = 0": [0, 0, 0, 60, 60, 158, 160, 183, 183, 247, 247, 248, 290, 320, 320, 341, 341, 343, 343, 360, 374], "ζ = 3/8*": [13, 13, 34, 58, 58, 155, 162, 184, 184, 242, 246, 246, 293, 320, 320, 339, 339, 345, 345, 360, 371], "ζ = 3/4*": [25, 25, 55, 55, 63, 152, 160, 187, 187, 235, 245, 245, 291, 319, 319, 337, 337, 346, 346, 360, 366], "ζ = 9/8*": [35, 35, 50, 50, 81, 146, 163, 190, 190, 235, 244, 244, 280, 319, 319, 336, 336, 347, 347, 356, 367], "ζ = 3/2": [43, 43, 44, 44, 87, 141, 167, 191, 191, 239, 244, 244, 272, 319, 319, 336, 336, 347, 347, 352, 369]}}, "density_of_states": {"bin_width_cm-1": 20, "percent_of_modes": [0, 1, 5, 11, 7, 0, 1, 8, 0, 6, 4, 8, 3, 4, 5, 9, 6, 11, 11]}, "mean_frequency_cm-1": 229, "mean_frequency_by_element_cm-1": {"Li": 284, "Sn": 91}, "debye_temperature_of_the_mean_frequency_K": 439, "widest_gap_cm-1": 35, "branch_groups": [{"branches": 5, "range_cm-1": [0, 94], "kinetic_energy_percent": {"Sn": 94}}, {"branches": 2, "range_cm-1": [129, 167], "kinetic_energy_percent": {"Li": 51, "Sn": 49}}, {"branches": 14, "range_cm-1": [180, 379], "kinetic_energy_percent": {"Li": 98}}], "zero_point_energy_meV_per_atom": 42.5, "vibrational_free_energy_meV_per_atom": {"50 K": 42, "100 K": 39, "200 K": 24, "298 K": -1, "600 K": -118, "1000 K": -331}, "vibrational_entropy_J_per_K_mol_atoms": {"50 K": 3.2, "100 K": 9.0, "200 K": 19.9, "298 K": 28.3, "600 K": 44.6, "1000 K": 57.1}, "isochoric_heat_capacity_J_per_K_mol_atoms": {"50 K": 5.4, "100 K": 11.8, "200 K": 19.5, "298 K": 22.2, "600 K": 24.2, "1000 K": 24.7}, "isochoric_specific_heat_at_298_K_J_per_g_K": 0.57, "mean_on_site_force_constant_N_per_m": {"Li": 35, "Sn": 76}, "rms_displacement_along_one_axis_at_298_K_Å": {"Li": 0.154, "Sn": 0.114}, "rms_displacement_along_one_axis_at_0_K_Å": {"Li": 0.098, "Sn": 0.044}, "rms_displacement_by_axis_at_298_K_Å": {"Li": {"c": 0.16, "perpendicular to c": 0.151}, "Sn": {"c": 0.101, "perpendicular to c": 0.12}}}, "structure": {"cell": {"a": 4.713, "c": 19.692}, "sites": [["Li", "3a", 0, 0, 0], ["Li", "6c", 0, 0, 0.1455], ["Li", "6c", 0, 0, 0.2865], ["Sn", "6c", 0, 0, 0.4269]], "relaxed_in": "r²SCAN", "starting_structure": "a measured one from the Crystallography Open Database"}, "ground_state": {"method": "r²SCAN", "program": "dft", "energy_above_hull_meV_per_atom": 0, "magnetic_order": "none"}, "notes_on_the_results": {"notes": ["The zone's boundary is listed only where a wave doubles the cell. The softest mode there has 93% of its kinetic energy on Sn, and moves the atoms mostly perpendicular to c."]}, "run_times": {"this_property": ["r²SCAN single point (7 atoms, 864 k-points): 29 s on 4 vCPUs (Intel Xeon).", "r²SCAN single point, 54 runs: from 8 s (7 atoms, 864 k-points) to 1.9 min (28 atoms, 216 k-points) on 16 vCPUs, summing to 47 min.", "phonopy, phonon spectrum and thermal properties from given force constants (7 atoms): 1 s on 4 vCPUs (AMD EPYC).", "phonopy, phonon density of states from given force constants (7 atoms): 1 s on 4 vCPUs (AMD EPYC).", "phonopy, phonon dispersion from given force constants (7 atoms): 1 s on 4 vCPUs (AMD EPYC).", "Together these used 13 vCPU-hours."]}}